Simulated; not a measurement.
{"formula": "Sr2Cu3ZnGe4", "space_group": "P-4m2", "property": "orbital make-up of the electronic states", "method": {"name": "r²SCAN, with Löwdin's projections of the states", "program": "our DFT code", "known_error": "In our tests on 61 crystals, our DFT code and VASP agreed within 0.05 eV on a centre and 1 point on a share nine times in ten, but another choice of orbitals often changes a share by 10 to 60% of itself, and typically moves a centre by 0.1 eV, or by 0.3 for an early metal's d and 0.7 for a metal's p."}, "notes": ["Our DFT code projects the states on free atoms' orbitals, made orthogonal by Löwdin's method, and our own script averages over energy, so counts and shares are approximate.", "A shell's centre is the mean energy of the middle 80% of its filled states, over all its element's atoms, and its marks are the means around their 10% and 90% points. Its count includes its share of the bonds, so a formally empty shell has one too.", "In our tests against measurement (in arXiv:1505.05245 and arXiv:2007.11150), r²SCAN put the d states of Zn and Cd 1.6 to 3.2 eV too high.", "Energies are from the Fermi level, and states are counted down to −12 eV, or −17 for Zn 3d, Ge 4s and Ge 4p. A shell may have gaps between its marks, so its centre is a mean and needn't be a level. Weight in a distant band can pull a mark far out, and the centre too.", "Densities of states are of both spins, and are converged to about 5%, except beside narrow peaks and in dips. Those at the Fermi level are averaged over about 0.1 eV, so beside a steep edge they take in its tail.", "The rest of the states lies in shells that aren't named, such as most elements' outer s, or in no orbital, as between the atoms. Most metals' empty p shells aren't projected on, so their neighbours' counts and shares take in part of that weight.", "The empty d shell of Sr is projected on for the shares, and not for the counts.", "The d shell of Sr is wide enough to take in part of the neighbours' states, so its weight at the Fermi level can be too high."], "structure": {"cell": {"a": 4.243, "c": 10.413}, "sites": [["Sr", "2g", 0, 0.5, 0.2501], ["Cu", "1a", 0, 0, 0], ["Cu", "2g", 0, 0.5, 0.6278], ["Zn", "1b", 0.5, 0.5, 0], ["Ge", "1c", 0.5, 0.5, 0.5], ["Ge", "1d", 0, 0, 0.5], ["Ge", "2g", 0, 0.5, 0.8657]], "relaxed_in": "r²SCAN", "starting_structure": "a calculated one from the Alexandria database"}, "values": {"filled_shells": {"Cu 3d": {"electrons_per_atom": 9.7, "centre_eV": -3.3, "lower_mark_eV": -4.1, "upper_mark_eV": -2.3}, "Zn 3d": {"electrons_per_atom": 10.0, "centre_eV": -7.44, "lower_mark_eV": -7.8, "upper_mark_eV": -7.2}, "Ge 4s": {"electrons_per_atom": 1.6, "centre_eV": -8.43, "lower_mark_eV": -10.5, "upper_mark_eV": -2.9}, "Ge 4p": {"electrons_per_atom": 3.5, "centre_eV": -2.74, "lower_mark_eV": -5.9, "upper_mark_eV": -0.6}}, "states_at_the_fermi_level_per_eV_per_atom": 0.34, "mean_states_per_eV_per_atom_in_ranges_from_the_fermi_level": {"−1.5 to 0 eV": 0.46, "−0.3 to 0 eV": 0.34, "0 to 0.3 eV": 0.34, "0 to 1.5 eV": 0.24}, "shares_at_the_fermi_level_percent": {"Ge 4p": 57, "Sr 4d": 16, "Cu 3d": 13, "Ge 4s": 5, "the rest": 8}, "states_at_the_fermi_level_per_eV_per_atom_of_its_element": {"Sr 4d": 0.28, "Cu 3d": 0.15, "Zn 3d": 0.017, "Ge 4s": 0.047, "Ge 4p": 0.49}}, "ground_state": {"method": "r²SCAN", "program": "our DFT code", "energy_above_hull_meV_per_atom": 30, "magnetic_order": "none"}, "notes_on_the_results": {"notes": ["Within 1.5 eV of the Fermi level the density of states, per eV and atom and averaged over about 0.1 eV, is highest (0.59) at −1.40 eV. Within 1.5 eV of the Fermi level it is lowest (0.12) at the upper end of that range."]}, "run_times": {"this_property": ["Our DFT code, r²SCAN single point with density of states, 2 runs (10 atoms, 324 k-points, 1,792-point k-mesh for the density of states): 39 to 40 s each on 16 vCPUs (AMD EPYC).", "Of these, the runs added for the analysis of the shells (methods run: r²SCAN) used 11 vCPU-minutes.", "Of these, the runs added for the analysis of the Fermi level (methods run: r²SCAN) used 10 vCPU-minutes.", "A calculation may also rest on runs that weren't added for it."]}}